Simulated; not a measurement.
{"formula": "Ag2GaSn", "space_group": "P4/mmm", "property": "relaxed structure and formation energy", "method": {"name": "r²SCAN", "program": "dft", "known_error": "On alloys and other crystals with few anions or none in our tests, it missed measured formation enthalpies by 0.05 eV per atom and volumes by 1.5% on average. Its competing phases and elements may have used any of our builds. Put on one zero, their energies agreed within 0.13 meV per atom in nine of ten, but about one magnetic run in fifty ended in another state."}, "notes": ["A learned potential took the relaxation's first steps, and DFT finished it. No distortion of lower symmetry was looked for, except any that an order of spins or orbitals brings, so the crystal may be unstable against one.", "The values with spin–orbit coupling rest on a further run, with no atom moved. All the others leave it out.", "The hull is built from a list of measured and predicted phases of these elements, in the same method. Most of those were relaxed by a learned potential and then loosely by DFT, which in a few left the potential's cell as it was.", "In our tests the cohesive energies of 22 transition metals missed by 0.4 eV per atom on average, and a compound carries its elements' errors in proportion.", "The states at the Fermi level are averaged over about 0.1 eV.", "The formation energy is relative to fcc Ag, α-Ga and grey Sn.", "Our list of phases has no other structure of this formula, so none was compared.", "r²SCAN puts grey tin, the reference for Sn, about 0.1 eV per atom too far below white tin, the metal (against the real difference in Mehl et al., arXiv:2010.07168). So a metal's formation energy can be about 0.1 eV too high for each Sn atom, as our fit to measured intermetallics also finds, with a wide scatter. That changes its energy above the hull only where elemental Sn is a competing phase."], "structure": {"cell": {"a": 4.205, "c": 4.379}, "sites": [["Ag", "2e", 0, 0.5, 0.5], ["Ga", "1a", 0, 0, 0], ["Sn", "1c", 0.5, 0.5, 0]], "relaxed_in": "r²SCAN", "before_relaxation": {"source": "a calculated one from the Alexandria database", "space_group": "P4/mmm", "cell": {"a": 4.343, "c": 4.258}, "sites": [["Ag", "2e", 0, 0.5, 0.5], ["Ga", "1a", 0, 0, 0], ["Sn", "1c", 0.5, 0.5, 0]]}}, "values": {"formation_energy_eV_per_atom": 0.134, "energy_above_hull_meV_per_atom": 143, "cohesive_energy_eV_per_atom": 2.83, "band_gap_eV": 0.0, "states_at_fermi_level_per_eV_per_atom": 0.3, "unenhanced_sommerfeld_coefficient_mJ_per_K2_per_mol_of_atoms": 0.7, "density_g_per_cm3": 8.67, "volume_Å3_per_atom": 19.36, "magnetic_order": "none", "formation_energy_with_spin_orbit_eV_per_atom": 0.137, "band_gap_with_spin_orbit_eV": 0.0, "states_at_fermi_level_with_spin_orbit_per_eV_per_atom": 0.3, "dimensions_of_bonding": 3, "is_polar": false, "nearest_neighbours_Å": {"Ag–Ag": 2.97, "Ga–Sn": 2.97}, "neighbours": {"Ag": "4 Ag at 2.97 Å, 4 Ga at 3.04 Å and 4 Sn at 3.04 Å [cuboctahedron]", "Ga": "4 Sn at 2.97 Å and 8 Ag at 3.04 Å [cuboctahedron]", "Sn": "4 Ga at 2.97 Å and 8 Ag at 3.04 Å [cuboctahedron]"}, "lowest_mixture_of_other_formulas": [{"formula": "Ag3Ga", "space_group": "R3", "share_of_atoms": 0.667, "formation_energy_eV_per_atom": -0.014, "structure_is_by_analogy": true}, {"formula": "Sn", "share_of_atoms": 0.25}, {"formula": "Ga", "share_of_atoms": 0.083}], "energy_above_that_mixture_meV_per_atom": 143}, "notes_on_the_results": {"notes": ["No lower state came from starting with parallel spins."]}, "run_times": {"relaxation_and_ground_state": ["The learned potential PET-MAD, first guess at the structure, which DFT may not use (4 atoms): 16 s on 4 vCPUs (Intel Xeon).", "r²SCAN single point, 4 runs (4 atoms): from 8 s (392 k-points, spin-polarised, light settings) to 10 s (108 k-points, spin-polarised) on 4 vCPUs (Intel Xeon), summing to 35 s.", "r²SCAN relaxation (4 atoms, 490 k-points, 5 steps): 13 s on 4 vCPUs (Intel Xeon).", "r²SCAN relaxation (4 atoms, 2,662 k-points, 6 steps): 13 s on 16 vCPUs (Intel Xeon).", "r²SCAN single point with band energies (4 atoms, 588 k-points, bands at 258 k-points): 14 s on 4 vCPUs (Intel Xeon).", "r²SCAN single point with density of states (4 atoms, 2,000 k-points): 18 s on 4 vCPUs (Intel Xeon).", "r²SCAN+SOC single point with density of states (4 atoms, 2,000 k-points): 24 s on 16 vCPUs (Intel Xeon).", "Together these used 16 vCPU-minutes."]}}